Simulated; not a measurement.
{"series": "Lone atoms going under RuAl(100)", "what_changes": "the guest", "about": "These values are gathered from the members' own records, and the series may have further members that aren't given here. A pair of members is compared in the methods that have both. The methods disagree on it if two put it in opposite orders, each by more than any stated margin, and it's otherwise too close to tell if one is within that margin. Signs are counted likewise. A percentage is null where the mean size is within the margin. Agreement between methods doesn't show that they're right.", "quantities": [{"quantity": "the shallow state's energy over that on the face, in eV", "methods_and_checks": ["Plane-wave PAW DFT in VASP 6.6.1, with its usual datasets at 450 eV. rev-vdW-DF2 made the structures, from the proposals of the learned potential PET-MAD. RPBE, BEEF-vdW and r²SCAN+rVV10 are single points on those, with all lengths scaled to each one's own lattice. The face is an ideal one, in a small cell with no other defect, and energies are electronic unless they say otherwise. The shallow zone is the first 2 to 3 Å under the face, and the deep one the next as many. The values are for one atom going under, while any others stay on the face. Our check against measurements, mostly quoted ones, had only lone atoms in pure metals, with no halogen and only two on a lattice site. It added the interstitials' zero-point energies. For the deepest H's energy against the enthalpy of solution in the bulk, in 14 cases (H), rev-vdW-DF2 was off by a mean 0.11 eV (24% of their mean size), and by 21% in the changes between them, which met our mark. The first figure is 42% in RPBE, 52% in BEEF-vdW and 23% in r²SCAN+rVV10. For the face's state against the deepest, beside the enthalpy of segregation, in 15 cases (C, S, Si and H), rev-vdW-DF2 was off by a mean 0.29 eV (23% of their mean size), and by 56% in the changes between them, which missed our mark. The first figure is 25% in RPBE, 25% in BEEF-vdW and 30% in r²SCAN+rVV10. Those on a lattice site were off by 0.70 eV (50%) and 0.75 eV (79%), against measurements that we had marked beforehand as weak. For the barriers against measured ones, most of which are of diffusion in the bulk and were set beside the inner hop's, in 15 cases (C, H, N and O), rev-vdW-DF2 was off by a mean 0.24 eV (18% of their mean size), and by 34% in the changes between them, which missed our mark. The first figure is 17% in RPBE, 19% in BEEF-vdW and 19% in r²SCAN+rVV10."], "members": [{"member": "H", "note": "The shallow state has an imaginary mode, of 165i cm⁻¹, so a lower structure may lie near.", "rev-vdW-DF2": 0.72, "RPBE": 0.73, "BEEF-vdW": 0.9, "r²SCAN+rVV10": 0.65}, {"member": "B", "note": "The shallow state isn't the lowest that was found. A structure with one of the film's atoms moved by over 1.5 Å lies 0.24 eV lower, in rev-vdW-DF2 on the structures' mesh, and such structures weren't sought for themselves. The top before the deep state has a minimum on its outer side that lies 0.26 eV under that side's state, so the barrier from there is that much higher.", "rev-vdW-DF2": -0.26, "RPBE": -0.27, "BEEF-vdW": -0.21, "r²SCAN+rVV10": -0.2}, {"member": "C", "rev-vdW-DF2": 0.49, "RPBE": 0.61, "BEEF-vdW": 0.71, "r²SCAN+rVV10": 0.68}, {"member": "N", "rev-vdW-DF2": 1.76, "RPBE": 1.91, "BEEF-vdW": 1.96, "r²SCAN+rVV10": 1.91}, {"member": "O", "rev-vdW-DF2": 3.62, "RPBE": 3.91, "BEEF-vdW": 3.92, "r²SCAN+rVV10": 3.78}, {"member": "S", "note": "The shallow state has one of the film's atoms 1.4 Å off its site, so its energy includes that rearrangement. The shallow state isn't the lowest that was found. A structure with one of the film's atoms moved by over 1.5 Å lies 1.85 eV lower, in rev-vdW-DF2 on the structures' mesh, and such structures weren't sought for themselves.", "rev-vdW-DF2": 4.05, "RPBE": 4.2, "BEEF-vdW": 4.24, "r²SCAN+rVV10": 4.45}, {"member": "Cl", "note": "The shallow state has one of the film's atoms 1.5 Å off its site, so its energy includes that rearrangement. The top before the shallow state may be too high, as another route couldn't be settled in DFT. Its proposed saddle didn't converge.", "rev-vdW-DF2": 6.74, "RPBE": 7.1, "BEEF-vdW": 7.1, "r²SCAN+rVV10": 7.3}], "agreement": {"margin": 0.05, "all methods": {"on_each_member's_sign": {"agree": 7, "disagree": 0}, "on_each_pair's_order": {"agree": 20, "disagree": 0, "too_close_to_tell": 1}}, "RPBE against rev-vdW-DF2": {"on_each_member's_sign": {"agree": 7, "disagree": 0}, "on_each_pair's_order": {"agree": 21, "disagree": 0}, "mean_difference": 0.153, "mean_absolute_difference_as_percent_of_the_mean_size": 6.2, "mean_absolute_difference_in_changes_between_members_as_percent_of_their_mean_size": 5.5}, "BEEF-vdW against rev-vdW-DF2": {"on_each_member's_sign": {"agree": 7, "disagree": 0}, "on_each_pair's_order": {"agree": 21, "disagree": 0}, "mean_difference": 0.214, "mean_absolute_difference_as_percent_of_the_mean_size": 8.5, "mean_absolute_difference_in_changes_between_members_as_percent_of_their_mean_size": 3.9}, "r²SCAN+rVV10 against rev-vdW-DF2": {"on_each_member's_sign": {"agree": 7, "disagree": 0}, "on_each_pair's_order": {"agree": 20, "disagree": 0, "too_close_to_tell": 1}, "mean_difference": 0.207, "mean_absolute_difference_as_percent_of_the_mean_size": 9.0, "mean_absolute_difference_in_changes_between_members_as_percent_of_their_mean_size": 8.4}}}, {"quantity": "the deep state's energy over that on the face, in eV", "methods_and_checks": ["Plane-wave PAW DFT in VASP 6.6.1, with its usual datasets at 450 eV. rev-vdW-DF2 made the structures, from the proposals of the learned potential PET-MAD. RPBE, BEEF-vdW and r²SCAN+rVV10 are single points on those, with all lengths scaled to each one's own lattice. The face is an ideal one, in a small cell with no other defect, and energies are electronic unless they say otherwise. The shallow zone is the first 2 to 3 Å under the face, and the deep one the next as many. The values are for one atom going under, while any others stay on the face. Our check against measurements, mostly quoted ones, had only lone atoms in pure metals, with no halogen and only two on a lattice site. It added the interstitials' zero-point energies. For the deepest H's energy against the enthalpy of solution in the bulk, in 14 cases (H), rev-vdW-DF2 was off by a mean 0.11 eV (24% of their mean size), and by 21% in the changes between them, which met our mark. The first figure is 42% in RPBE, 52% in BEEF-vdW and 23% in r²SCAN+rVV10. For the face's state against the deepest, beside the enthalpy of segregation, in 15 cases (C, S, Si and H), rev-vdW-DF2 was off by a mean 0.29 eV (23% of their mean size), and by 56% in the changes between them, which missed our mark. The first figure is 25% in RPBE, 25% in BEEF-vdW and 30% in r²SCAN+rVV10. Those on a lattice site were off by 0.70 eV (50%) and 0.75 eV (79%), against measurements that we had marked beforehand as weak. For the barriers against measured ones, most of which are of diffusion in the bulk and were set beside the inner hop's, in 15 cases (C, H, N and O), rev-vdW-DF2 was off by a mean 0.24 eV (18% of their mean size), and by 34% in the changes between them, which missed our mark. The first figure is 17% in RPBE, 19% in BEEF-vdW and 19% in r²SCAN+rVV10."], "members": [{"member": "H", "note": "The shallow state has an imaginary mode, of 165i cm⁻¹, so a lower structure may lie near.", "rev-vdW-DF2": 0.67, "RPBE": 0.68, "BEEF-vdW": 0.83, "r²SCAN+rVV10": 0.57}, {"member": "B", "note": "The shallow state isn't the lowest that was found. A structure with one of the film's atoms moved by over 1.5 Å lies 0.24 eV lower, in rev-vdW-DF2 on the structures' mesh, and such structures weren't sought for themselves. The top before the deep state has a minimum on its outer side that lies 0.26 eV under that side's state, so the barrier from there is that much higher.", "rev-vdW-DF2": -0.71, "RPBE": -0.74, "BEEF-vdW": -0.66, "r²SCAN+rVV10": -0.8}, {"member": "C", "rev-vdW-DF2": -0.14, "RPBE": -0.11, "BEEF-vdW": 0.02, "r²SCAN+rVV10": -0.18}, {"member": "N", "rev-vdW-DF2": 1.1, "RPBE": 1.22, "BEEF-vdW": 1.26, "r²SCAN+rVV10": 1.06}, {"member": "O", "rev-vdW-DF2": 2.73, "RPBE": 2.98, "BEEF-vdW": 2.98, "r²SCAN+rVV10": 2.61}, {"member": "P", "note": "The deep state isn't the lowest that was found. A structure with one of the film's atoms moved by over 1.5 Å lies 1.42 eV lower, in rev-vdW-DF2 on the structures' mesh, and such structures weren't sought for themselves.", "rev-vdW-DF2": 4.05, "RPBE": 3.94, "BEEF-vdW": 4.07, "r²SCAN+rVV10": 4.24}, {"member": "S", "note": "The shallow state has one of the film's atoms 1.4 Å off its site, so its energy includes that rearrangement. The shallow state isn't the lowest that was found. A structure with one of the film's atoms moved by over 1.5 Å lies 1.85 eV lower, in rev-vdW-DF2 on the structures' mesh, and such structures weren't sought for themselves.", "rev-vdW-DF2": 4.5, "RPBE": 4.53, "BEEF-vdW": 4.63, "r²SCAN+rVV10": 4.77}, {"member": "Cl", "note": "The shallow state has one of the film's atoms 1.5 Å off its site, so its energy includes that rearrangement. The top before the shallow state may be too high, as another route couldn't be settled in DFT. Its proposed saddle didn't converge.", "rev-vdW-DF2": 7.34, "RPBE": 7.65, "BEEF-vdW": 7.76, "r²SCAN+rVV10": 7.63}], "agreement": {"margin": 0.05, "all methods": {"on_each_member's_sign": {"agree": 7, "disagree": 0, "too_close_to_tell": 1}, "on_each_pair's_order": {"agree": 28, "disagree": 0}}, "RPBE against rev-vdW-DF2": {"on_each_member's_sign": {"agree": 8, "disagree": 0}, "on_each_pair's_order": {"agree": 28, "disagree": 0}, "mean_difference": 0.0763, "mean_absolute_difference_as_percent_of_the_mean_size": 4.2, "mean_absolute_difference_in_changes_between_members_as_percent_of_their_mean_size": 5.1}, "BEEF-vdW against rev-vdW-DF2": {"on_each_member's_sign": {"agree": 7, "disagree": 0, "too_close_to_tell": 1}, "on_each_pair's_order": {"agree": 28, "disagree": 0}, "mean_difference": 0.169, "mean_absolute_difference_as_percent_of_the_mean_size": 6.4, "mean_absolute_difference_in_changes_between_members_as_percent_of_their_mean_size": 4.3}, "r²SCAN+rVV10 against rev-vdW-DF2": {"on_each_member's_sign": {"agree": 8, "disagree": 0}, "on_each_pair's_order": {"agree": 28, "disagree": 0}, "mean_difference": 0.045, "mean_absolute_difference_as_percent_of_the_mean_size": 5.4, "mean_absolute_difference_in_changes_between_members_as_percent_of_their_mean_size": 6.1}}}, {"quantity": "the barrier from the face to the shallow state, in eV", "methods_and_checks": ["Plane-wave PAW DFT in VASP 6.6.1, with its usual datasets at 450 eV. rev-vdW-DF2 made the structures, from the proposals of the learned potential PET-MAD. RPBE, BEEF-vdW and r²SCAN+rVV10 are single points on those, with all lengths scaled to each one's own lattice. The face is an ideal one, in a small cell with no other defect, and energies are electronic unless they say otherwise. The shallow zone is the first 2 to 3 Å under the face, and the deep one the next as many. The values are for one atom going under, while any others stay on the face. Our check against measurements, mostly quoted ones, had only lone atoms in pure metals, with no halogen and only two on a lattice site. It added the interstitials' zero-point energies. For the deepest H's energy against the enthalpy of solution in the bulk, in 14 cases (H), rev-vdW-DF2 was off by a mean 0.11 eV (24% of their mean size), and by 21% in the changes between them, which met our mark. The first figure is 42% in RPBE, 52% in BEEF-vdW and 23% in r²SCAN+rVV10. For the face's state against the deepest, beside the enthalpy of segregation, in 15 cases (C, S, Si and H), rev-vdW-DF2 was off by a mean 0.29 eV (23% of their mean size), and by 56% in the changes between them, which missed our mark. The first figure is 25% in RPBE, 25% in BEEF-vdW and 30% in r²SCAN+rVV10. Those on a lattice site were off by 0.70 eV (50%) and 0.75 eV (79%), against measurements that we had marked beforehand as weak. For the barriers against measured ones, most of which are of diffusion in the bulk and were set beside the inner hop's, in 15 cases (C, H, N and O), rev-vdW-DF2 was off by a mean 0.24 eV (18% of their mean size), and by 34% in the changes between them, which missed our mark. The first figure is 17% in RPBE, 19% in BEEF-vdW and 19% in r²SCAN+rVV10."], "members": [{"member": "H", "note": "The shallow state has an imaginary mode, of 165i cm⁻¹, so a lower structure may lie near.", "rev-vdW-DF2": 1.27, "RPBE": 1.26, "BEEF-vdW": 1.44, "r²SCAN+rVV10": 1.22}, {"member": "C", "rev-vdW-DF2": 1.55, "RPBE": 1.56, "BEEF-vdW": 1.62, "r²SCAN+rVV10": 1.81}, {"member": "N", "rev-vdW-DF2": 2.72, "RPBE": 2.78, "BEEF-vdW": 2.8, "r²SCAN+rVV10": 3.1}, {"member": "O", "rev-vdW-DF2": 3.94, "RPBE": 4.21, "BEEF-vdW": 4.17, "r²SCAN+rVV10": 4.26}, {"member": "S", "note": "The shallow state has one of the film's atoms 1.4 Å off its site, so its energy includes that rearrangement. The shallow state isn't the lowest that was found. A structure with one of the film's atoms moved by over 1.5 Å lies 1.85 eV lower, in rev-vdW-DF2 on the structures' mesh, and such structures weren't sought for themselves.", "rev-vdW-DF2": 4.87, "RPBE": 4.79, "BEEF-vdW": 4.91, "r²SCAN+rVV10": 5.51}, {"member": "Cl", "note": "The shallow state has one of the film's atoms 1.5 Å off its site, so its energy includes that rearrangement. The top before the shallow state may be too high, as another route couldn't be settled in DFT. Its proposed saddle didn't converge.", "rev-vdW-DF2": 7.59, "RPBE": 7.75, "BEEF-vdW": 7.8, "r²SCAN+rVV10": 8.41}], "agreement": {"margin": 0.05, "all methods": {"on_each_member's_sign": {"agree": 6, "disagree": 0}, "on_each_pair's_order": {"agree": 15, "disagree": 0}}, "RPBE against rev-vdW-DF2": {"on_each_member's_sign": {"agree": 6, "disagree": 0}, "on_each_pair's_order": {"agree": 15, "disagree": 0}, "mean_difference": 0.0683, "mean_absolute_difference_as_percent_of_the_mean_size": 2.7, "mean_absolute_difference_in_changes_between_members_as_percent_of_their_mean_size": 5.4}, "BEEF-vdW against rev-vdW-DF2": {"on_each_member's_sign": {"agree": 6, "disagree": 0}, "on_each_pair's_order": {"agree": 15, "disagree": 0}, "mean_difference": 0.133, "mean_absolute_difference_as_percent_of_the_mean_size": 3.6, "mean_absolute_difference_in_changes_between_members_as_percent_of_their_mean_size": 3.4}, "r²SCAN+rVV10 against rev-vdW-DF2": {"on_each_member's_sign": {"agree": 6, "disagree": 0}, "on_each_pair's_order": {"agree": 15, "disagree": 0}, "mean_difference": 0.395, "mean_absolute_difference_as_percent_of_the_mean_size": 11.3, "mean_absolute_difference_in_changes_between_members_as_percent_of_their_mean_size": 13.0}}}, {"quantity": "the barrier from the shallow state to the deep state, in eV", "methods_and_checks": ["Plane-wave PAW DFT in VASP 6.6.1, with its usual datasets at 450 eV. rev-vdW-DF2 made the structures, from the proposals of the learned potential PET-MAD. RPBE, BEEF-vdW and r²SCAN+rVV10 are single points on those, with all lengths scaled to each one's own lattice. The face is an ideal one, in a small cell with no other defect, and energies are electronic unless they say otherwise. The shallow zone is the first 2 to 3 Å under the face, and the deep one the next as many. The values are for one atom going under, while any others stay on the face. Our check against measurements, mostly quoted ones, had only lone atoms in pure metals, with no halogen and only two on a lattice site. It added the interstitials' zero-point energies. For the deepest H's energy against the enthalpy of solution in the bulk, in 14 cases (H), rev-vdW-DF2 was off by a mean 0.11 eV (24% of their mean size), and by 21% in the changes between them, which met our mark. The first figure is 42% in RPBE, 52% in BEEF-vdW and 23% in r²SCAN+rVV10. For the face's state against the deepest, beside the enthalpy of segregation, in 15 cases (C, S, Si and H), rev-vdW-DF2 was off by a mean 0.29 eV (23% of their mean size), and by 56% in the changes between them, which missed our mark. The first figure is 25% in RPBE, 25% in BEEF-vdW and 30% in r²SCAN+rVV10. Those on a lattice site were off by 0.70 eV (50%) and 0.75 eV (79%), against measurements that we had marked beforehand as weak. For the barriers against measured ones, most of which are of diffusion in the bulk and were set beside the inner hop's, in 15 cases (C, H, N and O), rev-vdW-DF2 was off by a mean 0.24 eV (18% of their mean size), and by 34% in the changes between them, which missed our mark. The first figure is 17% in RPBE, 19% in BEEF-vdW and 19% in r²SCAN+rVV10."], "members": [{"member": "H", "note": "The shallow state has an imaginary mode, of 165i cm⁻¹, so a lower structure may lie near.", "rev-vdW-DF2": 0.18, "RPBE": 0.18, "BEEF-vdW": 0.15, "r²SCAN+rVV10": 0.15}, {"member": "C", "rev-vdW-DF2": 1.46, "RPBE": 1.34, "BEEF-vdW": 1.37, "r²SCAN+rVV10": 1.51}, {"member": "N", "rev-vdW-DF2": 1.82, "RPBE": 1.68, "BEEF-vdW": 1.73, "r²SCAN+rVV10": 1.99}, {"member": "O", "rev-vdW-DF2": 0.98, "RPBE": 0.9, "BEEF-vdW": 0.95, "r²SCAN+rVV10": 1.23}, {"member": "S", "note": "The shallow state has one of the film's atoms 1.4 Å off its site, so its energy includes that rearrangement. The shallow state isn't the lowest that was found. A structure with one of the film's atoms moved by over 1.5 Å lies 1.85 eV lower, in rev-vdW-DF2 on the structures' mesh, and such structures weren't sought for themselves.", "rev-vdW-DF2": 1.13, "RPBE": 1.04, "BEEF-vdW": 1.08, "r²SCAN+rVV10": 1.26}, {"member": "Cl", "note": "The shallow state has one of the film's atoms 1.5 Å off its site, so its energy includes that rearrangement. The top before the shallow state may be too high, as another route couldn't be settled in DFT. Its proposed saddle didn't converge.", "rev-vdW-DF2": 1.31, "RPBE": 1.26, "BEEF-vdW": 1.35, "r²SCAN+rVV10": 1.41}], "agreement": {"margin": 0.05, "all methods": {"on_each_member's_sign": {"agree": 6, "disagree": 0}, "on_each_pair's_order": {"agree": 13, "disagree": 0, "too_close_to_tell": 2}}, "RPBE against rev-vdW-DF2": {"on_each_member's_sign": {"agree": 6, "disagree": 0}, "on_each_pair's_order": {"agree": 15, "disagree": 0}, "mean_difference": -0.08, "mean_absolute_difference_as_percent_of_the_mean_size": 7.0, "mean_absolute_difference_in_changes_between_members_as_percent_of_their_mean_size": 9.4}, "BEEF-vdW against rev-vdW-DF2": {"on_each_member's_sign": {"agree": 6, "disagree": 0}, "on_each_pair's_order": {"agree": 14, "disagree": 0, "too_close_to_tell": 1}, "mean_difference": -0.0417, "mean_absolute_difference_as_percent_of_the_mean_size": 4.8, "mean_absolute_difference_in_changes_between_members_as_percent_of_their_mean_size": 8.7}, "r²SCAN+rVV10 against rev-vdW-DF2": {"on_each_member's_sign": {"agree": 6, "disagree": 0}, "on_each_pair's_order": {"agree": 14, "disagree": 0, "too_close_to_tell": 1}, "mean_difference": 0.112, "mean_absolute_difference_as_percent_of_the_mean_size": 10.6, "mean_absolute_difference_in_changes_between_members_as_percent_of_their_mean_size": 18.2}}}]}